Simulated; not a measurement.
{"formula": "LaSiBO5", "space_group": "P3_1", "property": "point defect", "of": {"defect": "Mg on La's site"}, "method": {"name": "HSE06 supercell at one k-point, with the atoms held where r²SCAN left them after a search in PBEsol, and corrected for its size", "program": "VASP 6.6.1, with our DFT code for the band gap and the permittivities, and pydefect 0.10.1 for the correction", "known_error": "Only two deep acceptors' levels were checked, which were 0.06 and 0.13 eV deeper than measured; it binds localised holes less deeply than our study in r²SCAN, by up to 2 eV in the widest gaps."}, "notes": ["Charges from +1 to −1 were calculated, in a supercell of 72 atoms whose images lie 9.6 Å apart. There, at one mean-value k-point, away from Γ, VASP relaxed ten defect structures with PBEsol, and then, with r²SCAN, the best at each charge that the defect held. A relaxation stops, often at its first step in the second functional, once it is predicted to gain under 4 meV more in the first or 8 meV in the second, and that gain is counted. One that runs out of steps may have up to 50 meV left. The size correction (after Kumagai and Oba) uses a static permittivity of 10.4 to 11.8 by axis.", "Only the nearest neighbours are listed, so longer bonds may be left out.", "The remaining notes are on the crystal's structure and ground state.", "The gap in r²SCAN is typically 20 to 30% too narrow, by our tests."], "caution": "Some of these results are doubtful; see the notes after them.", "values": {"host_band_gap_eV": 7.18, "stable_charges": [0, -1], "further_charges_may_be_stable": true, "transition_levels": [{"charges": "0/-1", "above_valence_band_eV": 0.86, "below_conduction_band_eV": 6.32}]}, "structure": {"cell": {"a": 6.89, "c": 6.738}, "sites": [["La", "3a", -0.0008, 0.4093, 0], ["Si", "3a", -0.002, 0.4135, 0.5016], ["B", "3a", 0.1011, 0.1133, 0.3123], ["O", "3a", -0.0513, 0.9476, 0.4518], ["O", "3a", 0.1348, 0.6068, 0.6611], ["O", "3a", 0.1532, 0.3465, 0.361], ["O", "3a", 0.3324, 0.1414, 0.3137], ["O", "3a", 0.5458, 0.3987, 0.6716]], "relaxed_in": "r²SCAN", "starting_structure": "a measured one from the Crystallography Open Database"}, "ground_state": {"method": "r²SCAN", "program": "our DFT code", "energy_above_hull_meV_per_atom": 0, "magnetic_order": "none"}, "notes_on_the_results": {"notes": ["VASP then ran HSE06 on two of the defect's structures and on the perfect cell, with the atoms held. Those are the states that were stable in r²SCAN or might become so, and the hybrid hasn't tested any other charge. The valence-band top is the perfect cell's highest level, moved by r²SCAN's step from its k-point to the true top, and the gap of 7.2 eV is HSE06's by our DFT code.", "As the Fermi level rises through the gap, the defect's charge goes from 0 to −1. (0/−1) lies 0.86 eV above the valence-band top and 6.32 eV below the conduction-band bottom. No positive state was found to be stable in the gap (but no starting structure put a second hole into the first one's distortion).", "Counting from the valence-band top, the study from r²SCAN's energies, in the same gap, has (0/−1) at 1.65 eV. That study's energy at a charge of 0 isn't plain r²SCAN's, whose self-interaction tends to spread a carrier. The trapped hole's energy is taken from its orbital, as calculated in the same structure without that carrier.", "At a charge of −1, it has 5 O at 2.06 to 2.51 Å, where La had 9 O at 2.41 to 2.77 Å (of which 4 O are now 2.98 to 3.41 Å away), and lies 0.7 Å off the site. At a charge of 0, with one unpaired electron and 53% of the atoms' spin on one O, it has 5 O at 2.05 to 2.73 Å, where La had 9 O at 2.41 to 2.77 Å (of which 4 O are now 2.93 to 3.18 Å away), and lies 0.7 Å off the site.", "With self-interaction taken out, the study in r²SCAN traps a hole 1.65 eV from the valence-band top, at a charge of 0. Methods can differ by half an eV or more on such a carrier, even on one structure.", "Much of the conduction-band bottom lies on La, whose 4f levels r²SCAN misplaces, so the defect's levels are less sure than usual.", "HSE06 often makes so wide a gap too narrow, by a few tenths of an eV or, in the widest, by over 2 eV, so levels may lie further from one edge or both than is given, and one just inside the true gap may be missed.", "The remaining notes are on the crystal's structure and ground state.", "The crystal's relaxation moved far from the starting structure."]}, "run_times": {"this_property": ["Our DFT code, r²SCAN single point (24 atoms, 4×4×4 k-mesh): 14 s on 4 vCPUs (AMD EPYC).", "Our DFT code, HSE06 single point with band energies (24 atoms, 18 k-points, bands at 6 k-points): 1.7 min on 16 vCPUs (AMD EPYC).", "Our DFT code, r²SCAN single point with band energies (24 atoms, 81 k-points, bands at 4 k-points): 20 s on 4 vCPUs (AMD EPYC).", "Our DFT code, r²SCAN DFPT Γ-point phonons, permittivity and Born charges with their ground state (24 atoms, 4×4×4 k-mesh, further k-points of its own for the field's response): 64 s on 16 vCPUs (AMD EPYC).", "pydefect, finite-size charge corrections, 24 runs: 2 to 3 s each on 4 vCPUs, summing to 53 s.", "Its runs, timed or not, include those on the perfect crystal, and the semilocal search for the defect's structures."]}}